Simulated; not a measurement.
{"formula": "RbK2TlCl4", "space_group": "P2/m", "property": "orbital make-up of the electronic states", "method": {"name": "r²SCAN+rVV10, with Löwdin's projections of the states", "program": "our DFT code", "known_error": "In our tests on 61 crystals, our DFT code and VASP agreed within 0.05 eV on a centre and 1 point on a share nine times in ten, but another choice of orbitals often changes a share by 10 to 60% of itself, and typically moves a centre by 0.1 eV, or by 0.3 for an early metal's d and 0.7 for a metal's p."}, "notes": ["Our DFT code projects the states on free atoms' orbitals, made orthogonal by Löwdin's method, and our own script averages over energy, so counts and shares are approximate.", "A shell's centre is the mean energy of the middle 80% of its filled states, over all its element's atoms, and its marks are the means around their 10% and 90% points. Its count includes its share of the bonds, so a formally empty shell has one too.", "Energies are from the valence-band top, and states are counted down to −17 eV. A shell may have gaps between its marks, so its centre is a mean and needn't be a level. Weight in a distant band can pull a mark far out, and the centre too.", "The shares of the highest filled and the lowest empty state are means over any states that are degenerate with them. Those within 0.3 eV can differ, since a flatter band nearby can outweigh that state.", "The rest of the states lies in shells that aren't named, such as most elements' outer s, or in no orbital, as between the atoms. Most metals' empty p shells aren't projected on, so their neighbours' counts and shares take in part of that weight.", "These states are calculated without spin–orbit coupling, which would split Rb 4p and Tl 6p.", "The remaining notes are on the crystal's structure and ground state.", "Without spin–orbit coupling, the gap in r²SCAN+rVV10 of a halide of Tl or Pb is typically about 10% too narrow.", "With spin–orbit coupling a gap in r²SCAN+rVV10 is usually too narrow, so it needn't be nearer the real one than the gap without."], "values": {"filled_shells": {"Rb 4p": {"electrons_per_atom": 6.0, "centre_eV": -8.98, "lower_mark_eV": -9.0, "upper_mark_eV": -8.9}, "K 3p": {"electrons_per_atom": 6.0, "centre_eV": -11.65, "lower_mark_eV": -11.8, "upper_mark_eV": -11.5}, "Tl 6s": {"electrons_per_atom": 1.9, "centre_eV": -2.93, "lower_mark_eV": -4.0, "upper_mark_eV": -0.1}, "Tl 6p": {"electrons_per_atom": 0.8, "centre_eV": null, "lower_mark_eV": null, "upper_mark_eV": -1.4}, "Cl 3p": {"electrons_per_atom": 5.7, "centre_eV": -1.32, "lower_mark_eV": -1.9, "upper_mark_eV": -0.8}}, "shares_within_0.3_eV_of_the_valence_band_top_percent": {"Cl 3p": 69, "Tl 6s": 29, "the rest": 3}, "shares_within_0.3_eV_of_the_conduction_band_bottom_percent": {"Tl 6p": 68, "Cl 3p": 8, "the rest": 24}, "shares_of_the_highest_filled_state_percent": {"Cl 3p": 72, "Tl 6s": 26, "the rest": 2}, "shares_of_the_lowest_empty_state_percent": {"Tl 6p": 59, "Cl 3p": 5, "the rest": 37}}, "structure": {"cell": {"a": 7.736, "b": 4.471, "c": 7.815, "beta": 109.26}, "sites": [["Rb", "1a", 0, 0, 0], ["K", "1f", 0, 0.5, 0.5], ["K", "1g", 0.5, 0, 0.5], ["Tl", "1e", 0.5, 0.5, 0], ["Cl", "2m", 0.2483, 0, 0.7388], ["Cl", "2n", 0.2565, 0.5, 0.2623]], "relaxed_in": "r²SCAN+rVV10", "starting_structure": "a calculated one from the Alexandria database"}, "ground_state": {"method": "r²SCAN+rVV10", "program": "our DFT code", "energy_above_hull_meV_per_atom": 12, "magnetic_order": "none"}, "notes_on_the_results": {"notes": ["Part of Tl 6p lies far down, among the s bands, which pull its lower mark down to −13.6 eV, and can pull its centre too, which comes out at −3.76 eV, so neither is given as a value.", "The highest energy at which Rb 4p holds most of the states is −8.88 eV, and the next band begins 4.85 eV above that. The highest energy at which K 3p holds most of the states is −11.48 eV, and the next band begins 2.00 eV above that."]}, "run_times": {"this_property": ["Our DFT code, r²SCAN+rVV10 single point with density of states (8 atoms, 96 k-points, 832-point k-mesh for the density of states): 57 s on 16 vCPUs (Intel Xeon)."]}}